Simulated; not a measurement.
{"formula": "CaRh3O4", "space_group": "Pm-3n", "property": "a calculation that gave no result", "of": {"calculation": "magnetocrystalline anisotropy", "settings": {"functional": "r2SCAN", "self-consistent": false}}, "method": {"name": "magnetocrystalline anisotropy, for the crystal as relaxed in r²SCAN", "program": "dft"}, "notes": ["The remaining notes are on the crystal's structure and ground state.", "Without a U, r²SCAN can turn an insulating oxide or halide with moments into a metal.", "r²SCAN can give a metal moments that are too large, or that the real one lacks, and can choose the wrong order."], "caution": "The crystal's structure or ground state is in some doubt; see the notes after the results.", "structure": {"cell": {"a": 5.685}, "sites": [["Ca", "2a", 0, 0, 0], ["Rh", "6c", 0.25, 0, 0.5], ["O", "8e", 0.25, 0.25, 0.25]], "relaxed_in": "r²SCAN", "starting_structure": "a calculated one from the Alexandria database"}, "ground_state": {"method": "r²SCAN", "program": "dft", "energy_above_hull_meV_per_atom": 39, "magnetic_order": "ferromagnetic", "kind_of_order_is_decided_in_this_method": false}, "notes_on_the_results": {"notes": ["No orbital moments are given, since the spins' response to spin–orbit coupling could not be solved. By its cubic symmetry the crystal has no anisotropy of second order.", "The remaining notes are on the crystal's structure and ground state.", "The magnetic order is undecided, since a rougher run with opposed spins, which are slight within the atomic spheres, ended near or below parallel spins and wasn't followed up."]}, "run_times": {"this_calculation": ["r²SCAN single point with force-theorem magnetic anisotropy, stopped by an error (16 atoms, 256 k-points, spin-polarised): 23 s on 16 vCPUs (AMD EPYC)."]}}